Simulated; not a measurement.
{"series": "Ions by the loss of CO from W(CO)L (L neutral), in the gas", "what_changes": "the ligand L", "about": "These values are gathered from the members' own records, and the series may have further members that aren't given here. A pair of members is compared in the methods that have both. The methods disagree on it if two put it in opposite orders, each by more than any stated margin, and it's otherwise too close to tell if one is within that margin. Signs are counted likewise. A percentage is null where the mean size is within the margin. Agreement between methods doesn't show that they're right.", "quantities": [{"quantity": "the threshold at 0 K of dissociative ionisation, in eV", "methods_and_checks": ["A threshold is the least energy that an electron has to bring for the parts at rest, with no barrier or resonance calculated, and a negative one means that the step gives out energy. Single points in PySCF, in a triple-zeta basis with diffuse functions (quadruple zeta for CCSD(T)), on ωB97X-D3(BJ) structures, with a shared spin–orbit shift and, unless the value is vertical, zero-point energy. A member may never have been made. Each ion has the lowest form that any start reached. Other isomers weren't searched for, and may lie lower. The check that follows covers only the members that are marked as within it. On 16 measured thresholds of dissociative ionisation (of halomethanes, three hydrides and three carbonyls), ωB97M-V is off by a mean of 0.25 eV (2.1%), which passes the limit of 3% that was set beforehand, as do its trends."], "members": [{"member": "e⁻ + W(CO)(NO) → W(NO)⁺ + CO + 2 e⁻ (L = NO, nitrosyl)", "note": "The methods disagree on the spin of W(NO)⁺: the singlet is lower in B2GP-PLYP-D3(BJ), by up to 0.27 eV. The relaxed W(NO)⁺ is taken as the quintet in every method. ωB97M-V is 0.39 eV from CCSD(T) for this value, so the main value is unsure. Its own record has more doubts.", "ωB97M-V": 9.32, "PBE0-D3(BJ)": 9.84, "r²SCAN-D4": 10.11, "B2GP-PLYP-D3(BJ)": 9.93, "CCSD(T)": 9.7}, {"member": "e⁻ + W(CO)(N2) → W(N2)⁺ + CO + 2 e⁻ (L = N2, dinitrogen)", "note": "The methods disagree on the spin of W(CO)(N2): the triplet is lower in B2GP-PLYP-D3(BJ), by up to 0.25 eV. The relaxed W(CO)(N2) is taken as the quintet in every method.", "ωB97M-V": 8.05, "PBE0-D3(BJ)": 8.72, "r²SCAN-D4": 9.0, "B2GP-PLYP-D3(BJ)": 8.37, "CCSD(T)": 8.21}, {"member": "e⁻ + W(CO)(PH3) → W(PH3)⁺ + CO + 2 e⁻ (L = PH3, phosphine)", "note": "CCSD(T) is unsure, since its triples move it by 0.69 eV for this value.", "ωB97M-V": 7.58, "PBE0-D3(BJ)": 8.05, "r²SCAN-D4": 8.27, "B2GP-PLYP-D3(BJ)": 8.11, "CCSD(T)": 7.77}, {"member": "e⁻ + W(CO)(NH3) → W(NH3)⁺ + CO + 2 e⁻ (L = NH3, ammine)", "ωB97M-V": 7.53, "PBE0-D3(BJ)": 7.55, "r²SCAN-D4": 7.57, "B2GP-PLYP-D3(BJ)": 7.64, "CCSD(T)": 7.44}], "agreement": {"margin": 0.05, "all methods": {"on_each_member's_sign": {"agree": 4, "disagree": 0}, "on_each_pair's_order": {"agree": 5, "disagree": 0, "too_close_to_tell": 1}}, "PBE0-D3(BJ) against ωB97M-V": {"on_each_member's_sign": {"agree": 4, "disagree": 0}, "on_each_pair's_order": {"agree": 5, "disagree": 0, "too_close_to_tell": 1}, "mean_difference": 0.42, "mean_absolute_difference_as_percent_of_the_mean_size": 5.2, "mean_absolute_difference_in_changes_between_members_as_percent_of_their_mean_size": 34.2}, "r²SCAN-D4 against ωB97M-V": {"on_each_member's_sign": {"agree": 4, "disagree": 0}, "on_each_pair's_order": {"agree": 5, "disagree": 0, "too_close_to_tell": 1}, "mean_difference": 0.617, "mean_absolute_difference_as_percent_of_the_mean_size": 7.6, "mean_absolute_difference_in_changes_between_members_as_percent_of_their_mean_size": 48.5}, "B2GP-PLYP-D3(BJ) against ωB97M-V": {"on_each_member's_sign": {"agree": 4, "disagree": 0}, "on_each_pair's_order": {"agree": 5, "disagree": 0, "too_close_to_tell": 1}, "mean_difference": 0.392, "mean_absolute_difference_as_percent_of_the_mean_size": 4.8, "mean_absolute_difference_in_changes_between_members_as_percent_of_their_mean_size": 29.3}, "CCSD(T) against ωB97M-V": {"on_each_member's_sign": {"agree": 4, "disagree": 0}, "on_each_pair's_order": {"agree": 5, "disagree": 0, "too_close_to_tell": 1}, "mean_difference": 0.16, "mean_absolute_difference_as_percent_of_the_mean_size": 2.5, "mean_absolute_difference_in_changes_between_members_as_percent_of_their_mean_size": 24.7}}}, {"quantity": "the threshold at 0 K of dissociative attachment, with the electron on what remains, in eV"}]}